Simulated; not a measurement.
{"formula": "SrMgSi2P4", "space_group": "I-4", "property": "second-order optical susceptibility", "method": {"name": "r²SCAN perturbation theory to third order, for the electrons at low frequency with the ions held", "program": "The DFT code, with our own scripts for the figures over directions", "known_error": "In our tests on 17 crystals with gaps over 1.5 eV in r²SCAN, a main entry was typically 15% from the one measured with infrared light and at worst 3 times it, in NaNO₂, and small entries were far rougher."}, "notes": ["The response has local fields but no excitons, and keeps r²SCAN's own gap, which is about 1.5 eV on its k-mesh, though a mesh can miss the band edges.", "d is half of χ⁽²⁾, in Voigt's notation with x, y and z along a, b and c. Symmetry, and Kleinman's at low frequency, gives the entries that aren't listed, and all change sign in the inverted crystal.", "A powder's d is Kurtz and Perry's root mean square over orientations, which ignores phase matching. The largest d is a size, without its sign.", "The remaining notes are on the crystal's structure and ground state.", "The gap in r²SCAN is typically 20 to 30% too narrow, by our tests."], "values": {"powder_d_pm_per_V": 18.0, "largest_d_with_pump_and_harmonic_polarised_alike_pm_per_V": 24.5, "light_polarised_for_that_d": "at θ = 55° from z and φ = −13° from x", "d_pm_per_V": {"d31": -19.0, "d14": 9.43}, "refractive_indices_for_light_polarised": {"across c": 3.049, "along c": 2.873}, "miller_ratio_pm_per_V": 0.036}, "structure": {"cell": {"a": 6.425, "c": 8.398}, "sites": [["Sr", "2a", 0, 0, 0], ["Mg", "2c", 0, 0.5, 0.25], ["Si", "2b", 0, 0, 0.5], ["Si", "2d", 0, 0.5, 0.75], ["P", "8g", 0.1786, 0.229, 0.6436]], "relaxed_in": "r²SCAN", "starting_structure": "a calculated one from the Open Quantum Materials Database"}, "ground_state": {"method": "r²SCAN", "program": "dft", "energy_above_hull_meV_per_atom": 85, "magnetic_order": "none"}, "notes_on_the_results": {"notes": ["Miller's ratio is the powder's d over the cube of the mean linear susceptibility. The run bounds its own numerical error at 0.05 pm/V in an entry of d."]}, "run_times": {"this_property": ["r²SCAN DFPT Raman tensors and χ⁽²⁾ with their ground state (8 atoms, 4×4×4 k-mesh, 6×6×6 k-mesh for the density and further k-points of its own for the field's response): 2.6 min on 16 vCPUs (Intel Xeon)."]}}